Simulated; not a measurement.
{"fragment": "Ru(cod)(CO)", "formula": "RuC9H12O", "abbreviations": {"cod": "1,5-cyclooctadiene, C8H12"}, "face": "Ru(0001)", "about": "Part of a network of reactions for the thermal atomic layer deposition of Ru on itself. The slab was cut from the crystal at rev-vdW-DF2's lattice (a = 2.711, c = 4.276 Å), and is 6.4 Å thick, with its lowest 50% of atoms held. In rev-vdW-DF2's tests of this slab with Cl, CO and an adatom, a finer k-mesh than the energies' moved an energy of adsorption by up to 0.01 eV (0.5%), a wider cell (where the site was the same) by 0.01 eV (0.6%), and more held layers by 0.07 eV (3.3%), where the percentages are of those energies' mean size.", "method": "Plane-wave PAW DFT. rev-vdW-DF2 made the structures and vibrations, from starts that learned potentials proposed, and r²SCAN+rVV10, optB88-vdW and RPBE are single points on those structures. optB88-vdW is close kin to rev-vdW-DF2, so their agreement shows little, and RPBE has no dispersion, so it binds large fragments too weakly. A star marks what is adsorbed. Each fragment is alone in its cell on a clean face, where a film that grows is crowded and rough. Energies are electronic, with no zero-point energy unless they say so. The slab is Ru100, with its lowest 50 atoms held, in a cell of 1.59 nm² by 25 Å, with a dipole correction. Its k-mesh is 2×2 shifted for structures and 3×3 shifted for energies, which are extrapolated from a Gaussian smearing of 0.2 eV. Each energy had a search for lower electronic states. rev-vdW-DF2's also tested for a magnet, and the other methods have spin only where it found one. Free molecules and solids were relaxed in rev-vdW-DF2 too, in cells and meshes of their own, and each method has one cutoff for them and the slab. Atoms count as bonded within 1.22 times the sum of their covalent radii plus 0.1 Å, and hollows of different stacking aren't told apart. Wavenumbers are with the slab held still, so by the reduced mass the stretch of a bond to one of its atoms is too low, by up to about half where that atom is much the lighter.", "search": "The learned potential PET-MAD relaxed 112 starts, which were made by docking it at random sites. It then tried 96 changes to the lowest. Another learned potential relaxed 144 more starts. DFT relaxed 4 of the proposed structures.", "known_errors": ["Against 9 binding energies of H, O and small molecules on Ru, Rh and Ir, derived from measurements, the mean absolute error was 0.33 eV (29% of the mean size) in rev-vdW-DF2, 0.49 (43%) in r²SCAN+rVV10, 0.33 (29%) in optB88-vdW and 0.29 (25%) in RPBE. In rev-vdW-DF2, all of them were too strong. RPBE's error is mostly that of NH₃ and two alkanes, which it binds too weakly or not at all. In rev-vdW-DF2, 7 differences between them of over 0.2 eV (0.61 on average) were 25% off, and 100% had the right sign. So rev-vdW-DF2 missed our pass mark (0.2 eV and 25%, with differences under 50% off and 85% right in sign). Trends between faces are barely tested. No measured case had a halogen, a precursor or a large ligand, or was on Mo or a compound.", "In all 26 whole reactions that were checked against tabulated enthalpies (of metal halides, carbonyls and RuO₄), all four methods put the way from the gaseous precursor to the film too far uphill, by a mean 1.6 to 1.9 eV a molecule (47% to 57% of the mean size). Their spread doesn't show this error, and how it's shared among the steps is unknown.", "A random 75 early fragments were searched again, about three times as hard and from another seed. In rev-vdW-DF2 that found a state over 0.1 eV lower (3% of a mean formation energy) in 6 of them, by at most 0.8 eV. The larger ones among them had had about 50 to 65 starts on PET-MAD, where later ones have 112."], "first_starts_that_became_something_else_on_PET-MAD": {"RuH(cyclo[CCH2CH2CHCHCH2CH2CH])* + CO*": 3, "Ru(cod)* + CO*": 3, "Ru([CH]1[CH2][CH2][CH]2[CH][CH2][CH2][CH]12)(CO)*": 2, "Ru(cyclo[CCH2CH2CHCHCH2CH2CH])(CO)* + H*": 1, "others": 3}, "formation_energy_eV": {"reaction": "Ru(solid) + 9 CH4(g) + H2O(g) → Ru(cod)(CO)* + 13 H2(g)", "rev-vdW-DF2": 7.85, "r²SCAN+rVV10": 8.74, "optB88-vdW": 7.74, "RPBE": 10.71, "range": "2.97 eV, 34% of their mean size (1.00 eV without RPBE)", "signs": "agree"}, "in_rev-vdW-DF2": {"bonded": "Ru to 3 Ru; C to 3 Ru; O to 1 Ru", "bonds_to_the_slab_Å": {"Ru1–Ru(s)": [2.44, 2.84, 2.88], "C22–Ru(s)": [2.13, 2.18, 2.4], "O23–Ru(s)": [2.18]}, "own_bonds_Å": {"Ru1–C2": 2.19, "Ru1–C4": 2.19, "C2–C4": 1.41, "C4–C6": 1.52, "C6–C9": 1.54, "Ru1–C12": 2.21, "C9–C12": 1.51, "Ru1–C14": 2.21, "C12–C14": 1.41, "C14–C16": 1.52, "C2–C19": 1.51, "C16–C19": 1.56, "Ru1–C22": 1.98, "C22–O23": 1.26}, "bader_charge_e": -0.25, "bader_charges_e": {"Ru1": 0.49, "C2": -0.09, "C4": -0.13, "C6": 0.06, "C9": 0.06, "C12": -0.11, "C14": -0.09, "C16": 0.05, "C19": 0.05, "C22": 0.38, "O23": -1.07}, "work_function_eV": {"clean": 5.29, "with_it": 4.53}, "d_band_centre_of_the_bonded_atoms_when_clean_eV": -1.46, "largest_move_of_a_slab_atom_Å": 0.08, "wavenumbers_cm-1": "30 47 57 82 96 112 156 174 183 224 255 293 301 307 333 346 387 417 455 478 487 539 649 684 736 760 794 810 832 850 865 917 950 961 971 991 1050 1069 1138 1161 1168 1197 1214 1220 1279 1284 1317 1321 1345 1348 1352 1415 1422 1432 1456 1458 1466 2891 2900 2945 2955 2960 2978 2984 2985 2999 3003 3039 3042", "poses_and_their_eV_above_it_on_the_structures_mesh": [["Ru to 3 Ru; C to 3 Ru; O to 1 Ru", 0.0], ["Ru to 3 Ru; C to 1 Ru; O to 1 Ru", 0.16], ["Ru to 3 Ru; C to 1 Ru", 0.18]], "structure_Å": "Ru1 0.00 0.00 2.19; C2 -1.53 0.43 3.70; H3 -2.46 0.70 3.21; C4 -1.18 -0.94 3.78; H5 -1.81 -1.63 3.20; C6 -0.37 -1.57 4.90; H7 -0.82 -2.53 5.17; H8 -0.42 -0.94 5.80; C9 1.08 -1.79 4.47; H10 1.75 -1.91 5.34; H11 1.15 -2.73 3.90; C12 1.59 -0.68 3.58; H13 2.45 -0.95 2.95; C14 1.39 0.71 3.76; H15 2.12 1.37 3.28; C16 0.58 1.34 4.89; H17 0.77 0.77 5.81; H18 0.98 2.35 5.06; C19 -0.95 1.47 4.63; H20 -1.48 1.43 5.60; H21 -1.15 2.46 4.20; C22 0.02 1.89 1.61; O23 0.08 3.05 2.11; Ru(s) 1.44 1.29 0.06; Ru(s) 0.08 -1.04 -0.01; Ru(s) -1.32 1.32 0.05; Ru(s) 0.07 3.71 0.04"}, "run_times": ["a search for a fragment's poses with the learned potential PET-MAD (123 atoms): 1,170 s on 16 vCPUs (AMD EPYC).", "relaxations with a learned potential, and not DFT (123 atoms): 19 s on one shared H100.", "rev-vdW-DF2 relaxation of a slab, 5 runs (100 to 123 atoms): 82 to 1,859 s each on 16 vCPUs (AMD EPYC, Intel Xeon).", "rev-vdW-DF2 single point on a slab, with a search for lower electronic states, 3 runs (100 to 123 atoms): 47 to 2,547 s each on 16 vCPUs (AMD EPYC, Intel Xeon).", "r²SCAN+rVV10 single point on a slab, with a search for lower electronic states, 2 runs (100 to 123 atoms): 266 to 435 s each on 16 vCPUs (AMD EPYC).", "optB88-vdW single point on a slab, with a search for lower electronic states, 2 runs (100 to 123 atoms): 78 to 177 s each on 16 vCPUs (AMD EPYC, Intel Xeon).", "RPBE single point on a slab, with a search for lower electronic states, 2 runs (100 to 123 atoms): 54 to 73 s each on 16 vCPUs (AMD EPYC).", "rev-vdW-DF2 force constants of an adsorbate by finite differences in the DFT code, 4 runs (123 atoms): 1,125 to 1,489 s each on 16 vCPUs (AMD EPYC)."]}